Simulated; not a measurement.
{"formula": "ScSb3Te6", "space_group": "R-3m", "property": "point defect", "of": {"defect": "interstitial Sb"}, "method": {"name": "r²SCAN+rVV10 supercell at one k-point, searched from several starting structures in PBEsol, corrected for its size, and set against HSE06's band edges, with the energies of the states that are stable or nearly so from a larger supercell of 120 atoms", "program": "VASP 6.6.1, with our DFT code for the band edges and the permittivity, and pydefect 0.10.1 for the correction", "known_error": "This sort of defect wasn't checked systematically, but donors' levels deeper than 0.1 eV were 0.4 eV from measured ones on average, and anion vacancies' 0.6 eV; formation energies were 0.5 eV off for Schottky and Frenkel pairs, nearly all in halides, and a like calculation of neutral oxygen vacancies was 0.8 eV off; those tests had no larger supercell."}, "notes": ["Charges from +3 to +1 were calculated, in a supercell of 60 atoms whose images lie 11.5 Å apart. There, at one mean-value k-point, away from Γ, VASP relaxed 28 defect structures with PBEsol, and then, with r²SCAN+rVV10, the best at each charge that the defect held. A relaxation stops, often at its first step in the second functional, once it is predicted to gain under 4 meV more in the first or 8 meV in the second, and that gain is counted. One that runs out of steps may have up to 50 meV left. The size correction (after Kumagai and Oba) uses a static permittivity of 17 to 76 by axis.", "Each charge's spin was chosen in PBEsol, at a k-point that splits degenerate levels, so a higher one may be the true one. Only its likeliest places were calculated, so a lower one may have been missed. Only the nearest neighbours are listed, so longer bonds may be left out.", "The remaining notes are on the crystal's structure and ground state.", "Without spin–orbit coupling, a narrow gap in r²SCAN+rVV10 of a compound of Sb, Te, Hg or Tl can be too wide as well as too narrow."], "caution": "Some of these results are doubtful; see the notes after them.", "structure": {"cell": {"a": 8.486, "c": 31.159}, "sites": [["Sc", "6c", 0, 0, 0.3897], ["Sb", "18h", 0.166, 0.834, 0.9348], ["Te", "3a", 0, 0, 0], ["Te", "6c", 0, 0, 0.2133], ["Te", "9e", 0.5, 0, 0], ["Te", "18h", 0.1575, 0.8425, 0.5524]], "relaxed_in": "r²SCAN+rVV10", "starting_structure": "an ordered model of a disordered alloy, made by putting other elements into a structure from the Materials Project or the Crystallography Open Database and relaxing it with the learned potential PET-OMat"}, "values": {"host_band_gap_eV": 0.98, "stable_charges": [3, 1], "further_charges_may_be_stable": true, "transition_levels": [{"charges": "+3/+1", "above_valence_band_eV": 0.62, "below_conduction_band_eV": 0.36}], "formation_energy_with_fermi_level_at_valence_band_top_eV": {"+3": 0.26, "+2": 1.2, "+1": 1.51}, "formation_energy_with_fermi_level_in_mid_gap_eV": 1.73, "growth_for_these_energies": {"favours_the_defect": "most", "chemical_potentials_from_elements_at_0_K_eV": {"Sb": -0.02}, "in_equilibrium_with": ["the phases into which the crystal would decompose, in its place", "solid Sc₂Te₃ from the Materials Project", "solid Sb₈Te₉"]}, "opposite_growth": {"chemical_potentials_from_elements_at_0_K_eV": {"Sb": -0.32}, "in_equilibrium_with": ["the phases into which the crystal would decompose, in its place", "elemental Te", "solid Sc₂Te₃ from the Materials Project"], "adds_to_formation_energy_eV": 0.3}, "capture_of_a_carrier": {"charge_before": 2, "captures": "electron", "zero_phonon_line_eV": 0.68, "relaxation_energy_eV": 0.24, "mean_phonon_energy_meV": 12, "huang_rhys_factor": 20.3, "classical_barrier_to_nonradiative_capture_eV": 0.19, "emission_peak_if_radiative_eV": 0.43, "emission_width_at_300_K_eV": 0.27}}, "ground_state": {"method": "r²SCAN+rVV10", "program": "our DFT code", "energy_above_hull_meV_per_atom": 8, "magnetic_order": "none"}, "notes_on_the_results": {"notes": ["Aligned by the mean electrostatic potential, HSE06's valence-band top lies 0.12 eV below r²SCAN+rVV10's, and its conduction-band bottom 0.17 eV above r²SCAN+rVV10's, whose gap is 0.69 eV with the supercell's settings. These values leave out spin–orbit coupling, which narrows the ground state's gap by 0.08 eV. Unless it is said below, a deep level stays put while those edges move, so its depth changes by that edge's shift.", "With r²SCAN+rVV10, VASP also relaxed the states that are stable or nearly so in a larger supercell, of 120 atoms whose images lie 16.6 Å apart, and corrected them likewise. That changed their energies by +0.39 eV at +3, +0.11 eV at +2 and +0.11 eV at +1. The results include those changes, while the structures, the relaxation that follows a capture and any other state's energy are the first cell's. Counting from the valence-band top, the first cell alone gave (+3/+1) at 0.76 eV; (+1/0) shallow, under 0.01 eV from the conduction-band bottom by a hydrogen-like model. Not all of that is settled. A still larger cell might move (+3/+1) and the formation energy by up to as much again, either way.", "The level (+3/+1) takes more than one electron at once (negative U), and there the charge +2 lies 0.32 eV higher.", "At a charge of +3, it has 6 Te at 2.95 to 2.98 Å and 2 Sc at 3.58 Å. At a charge of +1, it has 4 Te at 2.78 to 3.25 Å and 1 Sb at 2.87 Å, and one Te atom has moved 0.7 Å away from it.", "These energies put the crystal 8 meV per atom above its competing phases of other formulas, which is within the functional's error, so it is taken as level with them, which narrows the chemical potentials' range or fixes them. From its element at 0 K, whatever else that would form, it costs 0.02 eV less.", "At a charge of +2 the defect can capture an electron from the conduction-band bottom, which frees 0.68 eV. The atoms then move, by 5.0 amu^½ Å in mass-weighted distance, and give 0.24 eV to phonons, so the emission peaks at 0.43 eV. By the forces that set off that motion, the phonons' mean energy is 12 meV, and so the Huang–Rhys factor is 20. That makes the band 0.13 eV wide at half its height in the cold, and 0.27 eV at 300 K. The two states' parabolas cross 0.19 eV up, which is the classical barrier to capture without light. Any error in HSE06's gap passes into these energies. This capture is at the level (+2/+1), 0.30 eV above the valence-band top and 0.68 eV below the conduction-band bottom. That isn't among the levels above, since the state at a charge of +2 misses being stable by 0.32 eV where it comes nearest. In that state, with one unpaired electron, it has 5 Te at 2.82 to 3.37 Å and 1 Sb at 3.09 Å. Stiff modes rule the phonons' mean energy, so the Huang–Rhys factor is a lower bound. In our tests in GaN, this method's emission peaks were 0.15 to 0.9 eV too low.", "No run was made at a negative charge, since the search stops where PBEsol shows no level of the defect's own for more electrons, so such a state isn't ruled out. The search stops at a charge of +3, though the defect has more electrons to lose. So a level may be missing, and the formation energy too high where the Fermi level is low.", "No charge more negative than +1 was calculated. The defect may rearrange again to take more carriers, so which of those are stable isn't known.", "These numbers aren't settled, and are only for information. With the Fermi level at the valence-band top, the formation energy came out at 2.48 eV at a charge of 0. Counted from the valence-band top, the runs put the level (+1/0) at 0.98 eV."]}, "run_times": {"this_property": ["Our DFT code, r²SCAN single point (20 atoms, 16 k-points): 10 s on 4 vCPUs (AMD EPYC).", "Our DFT code, r²SCAN single point (20 atoms, 108 k-points): 12 s on 16 vCPUs (AMD EPYC).", "Our DFT code, r²SCAN single point with band energies, 2 runs (20 atoms, 49 k-points): 12 s (bands at 19 k-points) and 15 s (bands at 39 k-points) on 16 vCPUs (AMD EPYC).", "Our DFT code, r²SCAN single point with band energies (20 atoms, 36 k-points, bands at 4 k-points): 14 s on 4 vCPUs (AMD EPYC).", "Our DFT code, HSE06 single point with band energies (20 atoms, 25 k-points, bands at 4 k-points): 2.4 min on 32 vCPUs (AMD EPYC).", "Our DFT code, r²SCAN DFPT Γ-point phonons, permittivity and Born charges with their ground state (20 atoms, 49 k-points, 196-point k-mesh for the density and further k-points of its own for the field's response): 9.3 min on 16 vCPUs (AMD EPYC).", "pydefect, finite-size charge corrections, 36 runs: 2 to 3 s each on 4 vCPUs, summing to 87 s.", "Its runs, timed or not, include those on the perfect crystal, and any on an element, but not those behind its hull of competing phases."]}}